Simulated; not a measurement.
{"series": "Films of V2GaC (space group P6_3/mmc) with diffuse faces", "what_changes": "the face and the current's direction", "about": "These values are gathered from the members' own records, and the series may have further members that aren't given here. A pair of members is compared in the methods that have both. The methods disagree on it if two put it in opposite orders, each by more than any stated margin, and it's otherwise too close to tell if one is within that margin. Signs are counted likewise. A percentage is null where the mean size is within the margin. Agreement between methods doesn't show that they're right.", "quantities": [{"quantity": "the resistivity at 10 nm and 295 K, in µΩ cm", "methods_and_checks": ["Plane-wave PAW DFT, on perfect crystals, each at its functional's own 0 K lattice. Each film or square line is a flawless single crystal at 295 K, with the bulk's bands, and with walls that are assumed to scatter every electron diffusely. Grain boundaries, liners, surface states and confinement are left out, so the narrowest widths only show that model's limit. It's solved in the relaxation-time approximation, in which each state takes the transport time of the nearest patch of the Fermi surface in the bulk's full Boltzmann solution for scattering by phonons. A mean is over 192 evenly spread orientations, as for long grains in series. This model passed its lab check on elemental metals' films. With diffuse faces the main method differed from 16 measured rises in resistivity of thin single-crystal films, of 6 elemental metals and nearly all from one laboratory, by 39% on average (12 too low), where our limit for passing is 50%, and gave about half of the one magnet's. It differed from 12 less certain values by a factor of 1.5 on average. An earlier study of this model missed a stricter limit on more films. Lines are unchecked. No compound has a firm check. The indices count a conventional cell whose a, b and c are 2.92, 2.92 and 12.79 Å."], "members": [{"member": "(0001), with the current along [11-20]", "r²SCAN": 20.1, "PBEsol": 17.4, "RPBE": 20.3}, {"member": "(0001), with the current at right angles to [11-20]", "r²SCAN": 20.1, "PBEsol": 17.4, "RPBE": 20.3}, {"member": "(10-10), with the current along [-12-10]", "r²SCAN": 22.6, "PBEsol": 19.8, "RPBE": 22.8}, {"member": "(10-10), with the current at right angles to [-12-10]", "r²SCAN": 52.3, "PBEsol": 40.5, "RPBE": 44.8}, {"member": "(11-20), with the current along [1-100]", "r²SCAN": 22.3, "PBEsol": 19.7, "RPBE": 22.7}, {"member": "(11-20), with the current at right angles to [1-100]", "r²SCAN": 52.8, "PBEsol": 41.1, "RPBE": 45.2}, {"member": "(10-11), with the current along [-12-10]", "r²SCAN": 22.6, "PBEsol": 19.9, "RPBE": 22.9}, {"member": "(10-11), with the current at right angles to [-12-10]", "r²SCAN": 51.6, "PBEsol": 40.2, "RPBE": 44.4}], "agreement": {"margin": 0.3, "all methods": {"on_each_member's_sign": {"agree": 8, "disagree": 0}, "on_each_pair's_order": {"agree": 23, "disagree": 0, "too_close_to_tell": 5}}, "PBEsol against r²SCAN": {"on_each_member's_sign": {"agree": 8, "disagree": 0}, "on_each_pair's_order": {"agree": 23, "disagree": 0, "too_close_to_tell": 5}, "mean_difference": -6.05, "mean_absolute_difference_as_percent_of_the_mean_size": 18.3, "mean_absolute_difference_in_changes_between_members_as_percent_of_their_mean_size": 28.4}, "RPBE against r²SCAN": {"on_each_member's_sign": {"agree": 8, "disagree": 0}, "on_each_pair's_order": {"agree": 24, "disagree": 0, "too_close_to_tell": 4}, "mean_difference": -2.63, "mean_absolute_difference_as_percent_of_the_mean_size": 8.9, "mean_absolute_difference_in_changes_between_members_as_percent_of_their_mean_size": 24.5}}}]}